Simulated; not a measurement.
{"material": "NbB₂ on AlGaN₂(0001)", "family": "contacts to nitride semiconductors", "design": {"semiconductor": "AlGaN2", "face": "(0001)", "contact": "NbB2"}, "name": "NbB₂ on AlGaN₂(0001)", "semiconductor": "AlGaN2", "semiconductor_face": "(0001)", "contact": "NbB2", "contact_structure": "AlB₂ type", "contact_space_group": "P6/mmm", "spin": "none, so any magnetic order is left out", "terminating_element": null, "segregated_element": null, "method": "Periodic cells of alternating semiconductor and contact, each with two interfaces and its own orientation of the contact, which takes the strain. The learned potential PET-MAD chose each cell's endings and arrangement. Our DFT code then relaxed all but the semiconductor's middle in r²SCAN (PAW, 480 eV). A barrier joins r²SCAN's Fermi level to the bulk's HSE06 band edges through the electrostatic potential in that middle, with spin–orbit coupling in the valence edge. It is the named face's, and the interface energy is the mean of that face's and the opposite one's. The interface energy is against the bulk semiconductor and the strained contact, whose strain energy is the learned potential's, at the chemical potentials given, which are in the middle of any range that is left free, and against the pure element for any added atoms. That with no reservoir has each cell at the potentials that favour it least, of those that the two crystals allow with the difference between the two mixed elements held as given. A relaxation has settled once its forces are under 0.12 eV/Å and the next step promises under 0.03 eV, or once they are under 0.35 eV/Å and two steps have gained under 0.03 eV.", "check_against_measurements": {"summary": "This method failed its comparison with measurements on such contacts. Against published electron barriers of 13 contacts on GaN and AlN, it was 1.16 eV off (root mean square), though studies of n-type and p-type layers differ by more than that among themselves. Within one study, the difference between two contacts was 1.00 eV off, which is worse than the 0.42 eV of predicting none. AlGaN₂, BN, most compounds and interface energies are unchecked. That comparison came before the search was made to favour stoichiometric faces, and a rerun of most of its cases was still worse than predicting none. The calculated gaps of GaN and AlN are 3.15 and 5.61 eV, against a measured 3.43 (Liu et al., MRS Proceedings) and 6.02 (Physical Review B 82, 075208, 2010). So these values are this method's, and aren't known to be a real contact's.", "properties": {}}, "notes": ["with one cell, the barrier is that of the arrangement found, and another search could give a different one", "across this face the ordered alloy is a stack of pure planes, and each face is tried with only three of its four endings, so which parent compound's layer the contact meets, and a surplus of up to a plane, needn't be a preference", "on this polar face the barrier is rough, as the potential's slope in the semiconductor's middle is followed in a straight line to the face", "every interface is clean and at 0 K; the search lets the outer 3 to 4 Å of each crystal mix, which for a reactive metal can take up most or all of the contact, as that may be only 11 Å thick", "the search is short and can miss the lowest arrangement, and the barriers have no image lowering or band bending", "the k-mesh is shifted to leave out the zone's centre, so states at a band's very edge aren't sampled; a negative barrier means that the Fermi level lies in the band, and its size is rough", "VASP supplied the band edges' small steps from the k-mesh to the true extrema, and the spin–orbit shift", "the two mixed elements' chemical potentials differ as the energies of formation of AlN and GaN do, or as nearly as the contact allows", "in choosing the cells, any more or less N than a stoichiometric face has was priced at whichever end of the semiconductor's range of chemical potentials favours it least", "AlGaN₂ is an ordered crystal, which stands for the alloy with equal parts", "the search could add or remove outer atoms, so the element that meets the contact needn't be the one that usually ends this face"], "caution": "Some of these results are doubtful; see the notes after them.", "electron_barrier_eV": 2.61, "hole_barrier_eV": 1.57, "hse06_band_gap_eV": 4.18, "interface_energy_J_per_m2": 0.33, "interface_energy_with_no_reservoir_J_per_m2": 1.99, "values_are": "means over the cells", "cells_without_a_result": 0, "barrier_standard_error_eV": 0.27, "barrier_standard_error_is": "from the 0.27 eV by which such a contact's cells usually scatter", "chemical_potentials_against_the_elements_eV": {"Al": -2.6, "Ga": -0.65, "N": -0.65, "Nb": -1.13, "B": -0.57}, "cells": [{"contact_face": "(0001)", "contact_strains_percent": [1.4, 1.4], "area_angstrom2": 25.7, "formula": "Al12B24Ga12N27Nb15", "electron_barrier_eV": 2.61, "hole_barrier_eV": 1.57, "interface_energy_J_per_m2": 0.33, "rough_electron_barrier_at_the_opposite_face_eV": 1.44, "k_mesh": [6, 6, 1], "largest_force_eV_per_angstrom": 0.08, "relaxation_settled": true, "thickest_mixed_layer_angstrom": 0.0, "contact_atoms": 39, "contact_atoms_over_3.6_angstrom_from_the_semiconductors": 27, "structure_from_the_learned_potential": {"lattice_angstrom": [[0.0, 5.448, 0.0], [-4.718, -2.724, 0.0], [1.564, -0.901, 36.891]], "species": ["B", "B", "B", "B", "B", "B", "Nb", "Nb", "Nb", "N", "N", "N", "Ga", "Ga", "Ga", "N", "N", "N", "Al", "Al", "Al", "N", "N", "N", "Ga", "Ga", "Ga", "N", "N", "N", "Al", "Al", "Al", "N", "N", "N", "Ga", "Ga", "Ga", "N", "N", "N", "Al", "Al", "Al", "N", "N", "N", "Ga", "Ga", "Ga", "N", "N", "N", "Al", "Al", "Al", "N", "N", "N", "Nb", "Nb", "Nb", "B", "B", "B", "B", "B", "B", "Nb", "Nb", "Nb", "B", "B", "B", "B", "B", "B", "Nb", "Nb", "Nb", "B", "B", "B", "B", "B", "B", "Nb", "Nb", "Nb"], "cartesian_positions_angstrom": [[-3.141, 1.811, -14.169], [-1.569, -0.913, -14.169], [0.004, 1.811, -14.169], [-1.568, 0.904, -14.165], [0.004, 3.628, -14.165], [-3.141, -1.82, -14.165], [0.007, -0.005, -12.573], [-1.566, 2.719, -12.573], [-3.139, -0.005, -12.573], [-1.571, 2.721, -10.509], [-3.144, -0.003, -10.509], [0.001, -0.003, -10.509], [-1.572, 4.537, -9.846], [0.001, 1.813, -9.846], [-3.144, 1.813, -9.846], [-1.572, -0.909, -7.908], [0.0, 1.815, -7.908], [-3.145, 1.815, -7.908], [-1.573, 2.723, -7.309], [0.0, -0.001, -7.309], [-3.145, -0.001, -7.309], [-3.146, 0.0, -5.434], [-0.001, 0.0, -5.434], [-1.574, 2.724, -5.434], [-4.719, -0.907, -4.75], [-1.573, 4.541, -4.75], [-3.146, 1.817, -4.75], [-4.718, -0.908, -2.798], [-1.573, 4.54, -2.798], [-3.145, 1.816, -2.798], [-3.145, 0.0, -2.226], [0.0, 0.0, -2.226], [-1.573, 2.724, -2.226], [-3.145, 0.0, -0.334], [0.0, 0.0, -0.334], [-1.573, 2.724, -0.334], [-4.718, -0.908, 0.334], [-1.573, 4.54, 0.334], [-3.145, 1.816, 0.334], [-4.718, -0.908, 2.3], [-1.573, 4.54, 2.3], [-3.145, 1.816, 2.3], [-3.145, 0.0, 2.872], [0.0, 0.0, 2.872], [-1.573, 2.724, 2.872], [-3.146, 0.001, 4.768], [-0.001, 0.001, 4.768], [-1.574, 2.725, 4.768], [-4.719, -0.907, 5.428], [-1.574, 4.541, 5.428], [-3.146, 1.817, 5.428], [-1.573, -0.908, 7.394], [-0.0, 1.816, 7.394], [-3.146, 1.816, 7.394], [-3.146, 0.0, 7.961], [-0.001, 0.0, 7.961], [-1.573, 2.724, 7.961], [-3.148, -0.001, 9.847], [-1.575, 2.723, 9.847], [-0.002, 5.447, 9.847], [-0.005, 1.816, 11.005], [-1.578, -0.908, 11.005], [-3.151, 1.816, 11.005], [-3.15, -1.818, 12.678], [-1.578, 0.906, 12.678], [-0.005, 3.63, 12.678], [-1.578, 2.723, 12.695], [-0.005, -0.001, 12.695], [-3.15, -0.001, 12.695], [-3.15, 1.818, 14.362], [-0.005, 1.818, 14.362], [-1.577, -0.906, 14.362], [-1.578, 0.908, 16.027], [-3.15, -1.816, 16.027], [-0.005, 3.632, 16.027], [-3.151, 0.001, 16.022], [-0.005, 0.001, 16.022], [-1.578, 2.725, 16.022], [-3.149, 1.818, 17.684], [-0.004, 1.818, 17.684], [-1.577, -0.906, 17.684], [-1.578, 0.909, 19.361], [-3.15, -1.815, 19.361], [-0.005, 3.633, 19.361], [-3.15, 0.001, 19.361], [-0.005, 0.001, 19.361], [-1.578, 2.725, 19.361], [-3.149, 1.818, 21.022], [-0.004, 1.818, 21.022], [-1.576, -0.906, 21.022]]}, "structure_relaxed_in_r2scan": {"lattice_angstrom": [[0.0, 5.448, 0.0], [-4.718, -2.724, 0.0], [1.569, -0.907, 36.729]], "species": ["B", "B", "B", "B", "B", "B", "Nb", "Nb", "Nb", "N", "N", "N", "Ga", "Ga", "Ga", "N", "N", "N", "Al", "Al", "Al", "N", "N", "N", "Ga", "Ga", "Ga", "N", "N", "N", "Al", "Al", "Al", "N", "N", "N", "Ga", "Ga", "Ga", "N", "N", "N", "Al", "Al", "Al", "N", "N", "N", "Ga", "Ga", "Ga", "N", "N", "N", "Al", "Al", "Al", "N", "N", "N", "Nb", "Nb", "Nb", "B", "B", "B", "B", "B", "B", "Nb", "Nb", "Nb", "B", "B", "B", "B", "B", "B", "Nb", "Nb", "Nb", "B", "B", "B", "B", "B", "B", "Nb", "Nb", "Nb"], "cartesian_positions_angstrom": [[-3.143, 1.815, -14.17], [-1.571, -0.909, -14.17], [0.002, 1.815, -14.17], [-1.572, 0.908, -14.169], [0.0, 3.632, -14.169], [-3.145, -1.816, -14.169], [0.001, -0.0, -12.624], [-1.572, 2.724, -12.624], [-3.145, -0.0, -12.624], [-1.572, 2.724, -10.51], [-3.145, -0.0, -10.51], [0.001, -0.0, -10.51], [-1.572, 4.539, -9.857], [0.001, 1.815, -9.857], [-3.144, 1.815, -9.857], [-1.572, -0.908, -7.895], [0.0, 1.816, -7.895], [-3.145, 1.816, -7.895], [-1.572, 2.724, -7.313], [0.0, -0.0, -7.313], [-3.145, -0.0, -7.313], [-3.145, -0.0, -5.426], [0.0, -0.0, -5.426], [-1.573, 2.724, -5.426], [-4.718, -0.908, -4.754], [-1.573, 4.54, -4.754], [-3.145, 1.816, -4.754], [-4.718, -0.908, -2.798], [-1.573, 4.54, -2.798], [-3.145, 1.816, -2.798], [-3.145, 0.0, -2.226], [0.0, 0.0, -2.226], [-1.573, 2.724, -2.226], [-3.145, 0.0, -0.334], [0.0, 0.0, -0.334], [-1.573, 2.724, -0.334], [-4.718, -0.908, 0.334], [-1.573, 4.54, 0.334], [-3.145, 1.816, 0.334], [-4.718, -0.908, 2.3], [-1.573, 4.54, 2.3], [-3.145, 1.816, 2.3], [-3.145, 0.0, 2.872], [0.0, 0.0, 2.872], [-1.573, 2.724, 2.872], [-3.147, 0.0, 4.764], [-0.001, 0.0, 4.764], [-1.574, 2.724, 4.764], [-4.72, -0.908, 5.432], [-1.574, 4.54, 5.432], [-3.147, 1.816, 5.432], [-1.575, -0.907, 7.392], [-0.003, 1.817, 7.392], [-3.148, 1.816, 7.392], [-3.148, 0.0, 7.97], [-0.002, 0.001, 7.97], [-1.576, 2.725, 7.97], [-3.149, 0.001, 9.855], [-1.577, 2.725, 9.855], [-0.004, 5.449, 9.855], [-0.009, 1.82, 11.023], [-1.582, -0.904, 11.023], [-3.155, 1.82, 11.023], [-3.151, -1.814, 12.635], [-1.578, 0.91, 12.635], [-0.006, 3.634, 12.635], [-1.578, 2.726, 12.665], [-0.006, 0.002, 12.665], [-3.151, 0.002, 12.665], [-3.147, 1.816, 14.312], [-0.002, 1.816, 14.312], [-1.574, -0.908, 14.312], [-1.578, 0.91, 15.956], [-3.151, -1.814, 15.956], [-0.006, 3.634, 15.956], [-3.148, -0.0, 15.932], [-0.002, -0.0, 15.932], [-1.575, 2.724, 15.932], [-3.146, 1.815, 17.583], [-0.001, 1.815, 17.583], [-1.574, -0.909, 17.583], [-1.577, 0.909, 19.239], [-3.15, -1.815, 19.239], [-0.004, 3.633, 19.239], [-3.146, -0.001, 19.247], [-0.001, -0.001, 19.247], [-1.574, 2.723, 19.247], [-3.148, 1.816, 20.864], [-0.003, 1.816, 20.864], [-1.575, -0.908, 20.864]]}}], "notes_on_the_results": {"notes": ["in cell 1 the two interfaces together hold much more N than the semiconductor's formula gives, as the search could add and remove atoms; a real contact with less N to draw on could have another barrier", "the search could add or remove atoms at the chemical potentials given, as if from a reservoir, and the interface energy includes what that gained; had the two crystals been their only source, with pure elements left over or the alloy's proportions shifted, the same cells would give 1.99 J/m², or less if those elements reacted in turn"]}, "run_times": ["structure search with the learned potential PET-MAD, 2 runs (90 to 223 atoms): 492 to 822 s each on 16 vCPUs (AMD EPYC, Intel Xeon).", "r²SCAN relaxation in our DFT code (90 atoms): 747 s on 16 vCPUs (Intel Xeon).", "r²SCAN single point in our DFT code (90 atoms): 357 s on 16 vCPUs (Intel Xeon)."]}